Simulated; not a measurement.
{"subject": "anatase TiO₂ with Si on 1.56% of the Ti sites (4.6×10²⁰ cm⁻³)", "series": ["Dopants on 1.56% of the Ti sites of anatase TiO₂ (4.6×10²⁰ cm⁻³)", "Si on Ti in anatase TiO₂"], "host": {"name": "anatase TiO₂", "space_group": "I4_1/amd", "conventional_vectors_ang": {"a": [3.778, 0.0, 0.0], "b": [0.0, 3.778, 0.0], "c": [0.0, 0.0, 9.58]}, "about": "Its lattice was relaxed beforehand in our DFT code, with r²SCAN.", "conduction_edge_at": "Γ", "valence_edge_at": "0.86 of the way from Γ to X"}, "cell": {"about": "One neutral dopant in a periodic cell with the undoped lattice, so the dopants form an ordered array, all of them substitutional, with no pairs, clusters or compensating defects. It doesn't show whether so much can be dissolved, or how much of it would be active in a real sample. In particular, one neutral dopant can't form a negative DX centre by taking another's electron.", "formula": "Ti63O128Si", "nearest_dopants_apart_ang": 14.3, "vectors_ang": [[-7.555, -7.555, 9.58], [-7.555, 7.555, -9.58], [7.555, -7.555, -9.58]]}, "structure": {"method": "r²SCAN in VASP 6.6.1 (our patched build), on a k-mesh of 3×3×3, through Γ, with our own optimiser. PBEsol first relaxed 6 starts with no symmetry in a cell of 96 atoms: the dopant on its site, with its neighbours moved out or in, with a bond broken in either of two ways, and shaken. r²SCAN then relaxed the lowest few there, each with the symmetry that it nearly had, and the best once more with no symmetry and a bond stretched. The lowest, and up to three others that might be lower at this concentration, were then relaxed in this cell. A form with less symmetry is taken only if it's lower by about 0.03 eV. In r²SCAN, a dopant whose valence differs from the replaced atom's began with a moment, and unless one is given lost it, or was lower without it. A hybrid's own relaxation, which wasn't run, might trap a carrier that this leaves free.", "site": "Ti site, beside 6 O", "point_group": "-42m", "keeps_the_site's_symmetry": true, "dopant's_move_ang": 0.0, "bonds_ang": ["O 1.775", "O 1.775", "O 1.818", "O 1.818", "O 1.818", "O 1.818"], "the_replaced_atom's_bonds_ang": ["O 1.932", "O 1.932", "O 1.932", "O 1.932", "O 1.988", "O 1.988"], "atoms_near_the_dopant_ang": ["Si 0.000 0.000 0.000", "O 0.000 0.000 -1.775", "O 0.000 0.000 1.775", "O 0.000 -1.794 -0.295", "O 1.794 0.000 0.295", "O -1.794 0.000 0.295", "O 0.000 1.794 -0.295", "Ti -1.859 0.000 2.358", "Ti 0.000 -1.859 -2.358", "Ti 1.859 0.000 2.358", "Ti 0.000 1.859 -2.358", "Ti 0.000 -3.686 0.026", "Ti -3.686 0.000 -0.026", "Ti 0.000 3.686 0.026", "Ti 3.686 0.000 -0.026", "O 1.866 -1.885 2.789", "O -1.866 1.885 2.789", "O -1.885 -1.866 -2.789", "O -1.866 -1.885 2.789", "O 1.885 1.866 -2.789", "O 1.866 1.885 2.789", "O 1.885 -1.866 -2.789", "O -1.885 1.866 -2.789", "O -3.714 0.000 1.933", "O 0.000 -3.714 -1.933", "O 3.714 0.000 1.933", "O 0.000 3.714 -1.933"]}, "lattice_strain": {"method": "r²SCAN in VASP 6.6.1 (our patched build): the doped cell's stress, less the undoped cell's and corrected for the plane waves' cutoff and the forces left on its atoms, over the host's stiffness. This is the strain that would free the cell, to first order, averaged over the dopant's orientations. It includes the free carriers' own effect. The bands below are at the undoped lattice, and the gap's further change is the undoped host's under this strain, in r²SCAN.", "known_error": "Against measured lattices, for 17 dopants in Si, Ge, diamond, GaAs, GaSb and two oxides, the median error in the strain over the dopants' density was 0.25 Å³, or 9%, with every sign right, which passed our check. In those oxides, Nb's in SrTiO₃ was 1% too large, and Sn's in In₂O₃ 37% too small. It has no layered host.", "mean_linear_strain_percent": -0.132, "by_axis_percent": {"across c": -0.134, "along c": -0.128}, "linear_strain_over_the_dopants'_density_ang3": -2.88, "gap's_further_change_eV": 0.005}, "bands": {"method": "Each method is a self-consistent run in VASP 6.6.1 (our patched build) on the structure above, with a Gaussian smearing of 0.08 eV and no spin–orbit coupling. Our own script unfolds its orbitals by projecting them on the host's Bloch states. A doped cell's band edge is where most of the weight of the host's edge state has gone, so the dopant's own states may lie in the gap beyond it. Where the dopant splits degenerate states, an edge or valley is the mean of those that fold onto one k-point of the cell. Changes are from the same cell with no dopant, and an edge's own shift is against the mean potential at the cores of the host's atoms beyond the dopant's neighbours. A share on an atom is that of the weight within all the atoms' spheres. Carriers count as free where over half of their orbital (or 35%, if that gives a whole number of them) lies on the host's few states nearest the edge, or nearly all on its nearest dozen, and the edge itself holds some. Two filled orbitals that share one such state evenly count as one. The plane waves reach 430 eV, with the PAW files O_GW, Si_GW and Ti_sv. The array folds host states near the conduction edge onto each other, and the dopant's self-consistent potential mixes them. The scattering potential is the root-mean-square matrix element between those that first become nearly level, about 0.12 eV from the edge and 0.66 Å⁻¹ apart, times the cell's volume. Where a second band is nearly level at the same wavevector, the mean includes the element with it too, which may be zero by symmetry. In the Born approximation the rate of scattering between them goes as its square. It isn't a mobility, and says nothing of scattering between other states. It's left out where the dopant mixes them strongly with further levels.", "known_error": "For 11 isovalent dopants in tetrahedral hosts and In₂O₃, HSE06's change of gap, with the lattice free, always had the measured sign, and a median error of 0.02 eV, or 18% (15 to 34% in the meta-GGAs). It missed our check on the differences between one host's dopants. In our tests on F in ZnO and Al in Si, a cutoff of 620 eV with finer grids moved the meta-GGAs' change of gap, Fermi level and mass by at most 1%. For Al in 54 atoms of Si, a finer k-mesh moved HSE06's by 3%, 1% and under 1%. The array's shape matters. For 147 dopants in two shapes of cell, scaled to one concentration, r²SCAN's change of gap differed by a median of 0.012 eV (28% of it), and for one in ten by over 0.04 eV, or more than its own size.", "r²SCAN, a meta-GGA": {"k_mesh": "3×3×3, through Γ", "spin": "It was run without spin.", "outcome": "It gives no free carriers.", "undoped_gap_eV": 2.548, "gap_change_eV": 0.008, "conduction_edge": {"shift_eV": 0.021, "weight_kept_percent": 98, "on_the_dopant_percent": 0.0}, "valence_edge": {"shift_eV": 0.013, "weight_kept_percent": 98, "on_the_dopant_percent": 0.0, "split_between": [{"shift_eV": -0.038, "weight_percent": 41}, {"shift_eV": 0.059, "weight_percent": 55}]}, "gap_between_the_cell's_filled_and_empty_bands_at_the_k_points_run_eV": 2.506, "conduction_band_at_the_level_that_one_electron_for_each_dopant_would_reach": {"slope_over_the_undoped_band's": 0.98, "at_each_pair_of_k_points": [0.98, 0.98], "with_only_the_seven_nearest_put_down_to_the_array": 0.98, "with_the_array's_own_slowing": 0.97, "weight_kept_percent": 98, "on_the_dopant_percent": 0.0, "on_the_replaced_atom_when_undoped_percent": 1.5}, "scattering_potential_for_electrons_eV_ang3": 38.0, "notes": ["The cell's own gap is narrower than that between these edges, since other states lie between them."]}, "TASK, a meta-GGA made for band gaps": {"k_mesh": "3×3×3, through Γ", "spin": "It was run without spin.", "outcome": "It gives no free carriers.", "undoped_gap_eV": 2.993, "gap_change_eV": 0.008, "conduction_edge": {"shift_eV": 0.023, "weight_kept_percent": 98, "on_the_dopant_percent": 0.0}, "valence_edge": {"shift_eV": 0.014, "weight_kept_percent": 98, "on_the_dopant_percent": 0.0, "split_between": [{"shift_eV": -0.033, "weight_percent": 49}, {"shift_eV": 0.076, "weight_percent": 46}]}, "gap_between_the_cell's_filled_and_empty_bands_at_the_k_points_run_eV": 2.933, "conduction_band_at_the_level_that_one_electron_for_each_dopant_would_reach": {"slope_over_the_undoped_band's": 0.98, "at_each_pair_of_k_points": [0.98, 0.98], "with_only_the_seven_nearest_put_down_to_the_array": 0.98, "with_the_array's_own_slowing": 0.97, "weight_kept_percent": 97, "on_the_dopant_percent": 0.0, "on_the_replaced_atom_when_undoped_percent": 1.5}, "scattering_potential_for_electrons_eV_ang3": 40.0, "notes": ["The cell's own gap is narrower than that between these edges, since other states lie between them."]}, "LAK, a meta-GGA made for gaps and bonding": {"k_mesh": "3×3×3, through Γ", "spin": "It was run without spin.", "outcome": "It gives no free carriers.", "undoped_gap_eV": 2.74, "gap_change_eV": 0.006, "conduction_edge": {"shift_eV": 0.019, "weight_kept_percent": 98, "on_the_dopant_percent": 0.0}, "valence_edge": {"shift_eV": 0.013, "weight_kept_percent": 98, "on_the_dopant_percent": 0.0, "split_between": [{"shift_eV": -0.036, "weight_percent": 44}, {"shift_eV": 0.065, "weight_percent": 51}]}, "gap_between_the_cell's_filled_and_empty_bands_at_the_k_points_run_eV": 2.69, "conduction_band_at_the_level_that_one_electron_for_each_dopant_would_reach": {"slope_over_the_undoped_band's": 0.98, "at_each_pair_of_k_points": [0.98, 0.98], "with_only_the_seven_nearest_put_down_to_the_array": 0.98, "with_the_array's_own_slowing": 0.97, "weight_kept_percent": 98, "on_the_dopant_percent": 0.0, "on_the_replaced_atom_when_undoped_percent": 1.5}, "scattering_potential_for_electrons_eV_ang3": 36.0, "notes": ["The cell's own gap is narrower than that between these edges, since other states lie between them."]}, "no_result": {"HSE06": "It wasn't run in this cell."}, "agreement": "The methods agree on the number of free carriers. At the undoped lattice the gap changes by no more than 0.01 eV in r²SCAN, TASK and LAK."}, "run_times": ["PBEsol relaxation of a doped cell in VASP, 6 runs (96 atoms): 1,016 to 2,482 s each on 8 vCPUs (AMD EPYC).", "r²SCAN relaxation of a doped cell in VASP, 3 runs (96 to 192 atoms): 804 to 6,943 s each on 32 vCPUs (AMD EPYC, Intel Xeon).", "r²SCAN bands of the doped cell in VASP (192 atoms): 5,655 s on 32 vCPUs (Intel Xeon).", "r²SCAN bands of the undoped cell in VASP (192 atoms): 6,708 s on 32 vCPUs (AMD EPYC).", "TASK bands of the doped cell in VASP (192 atoms): 6,689 s on 32 vCPUs (AMD EPYC).", "TASK bands of the undoped cell in VASP (192 atoms): 9,310 s on 32 vCPUs (AMD EPYC).", "LAK bands of the doped cell in VASP (192 atoms): 5,401 s on 32 vCPUs (AMD EPYC).", "LAK bands of the undoped cell in VASP (192 atoms): 3,326 s on 32 vCPUs (Intel Xeon).", "r²SCAN stress of the doped cell in VASP (192 atoms): 8,991 s on 32 vCPUs (AMD EPYC).", "r²SCAN stress of the undoped cell in VASP (192 atoms): 6,892 s on 32 vCPUs (AMD EPYC)."]}